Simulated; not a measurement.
{"formula": "Hf2Ni2Ir2ZnAl", "space_group": "P-4m2", "property": "electric field gradients and quadrupole couplings", "method": {"name": "r²SCAN", "program": "our DFT code", "known_error": "These runs use's own PAW data, which differ from the ground state's."}, "notes": ["The gradients are for atoms at rest. Vzz is the tensor's principal value of largest size. A coupling is the size of eQVzz/h, for the isotope's tabulated quadrupole moment Q (Stone, IAEA, INDC(NDS)-0833, 2021). A site's number counts its element's sites in the structure's order.", "Spin–orbit coupling is left out, which can move the gradients at and beside Hf and Ir. In our tests it moved some heavy elements' by next to nothing, and Bi's in Bi₂Se₃ by over half."], "caution": "Some of these results are doubtful; see the notes after them.", "values": {"sites": {"Hf1": {"Vzz_1e21_V_per_m2": -2.15, "asymmetry": 0.0, "isotope": "177Hf", "quadrupole_coupling_size_MHz": 175, "highest_NQR_line_MHz": 37.6}, "Hf2": {"Vzz_1e21_V_per_m2": 2.77, "asymmetry": 0.0, "isotope": "177Hf", "quadrupole_coupling_size_MHz": 226, "highest_NQR_line_MHz": 48.4}, "Ni": {"Vzz_1e21_V_per_m2": 0.66, "asymmetry": 0.87, "isotope": "61Ni", "quadrupole_coupling_size_MHz": 2.57, "highest_NQR_line_MHz": 1.44}, "Ir": {"Vzz_1e21_V_per_m2": -0.94, "asymmetry": 0.82, "Vzz_axis": "at right angles to c", "isotope": "191Ir", "quadrupole_coupling_size_MHz": 18.6, "highest_NQR_line_MHz": 10.3}, "Zn": {"Vzz_1e21_V_per_m2": 0.12, "asymmetry": 0.0, "isotope": "67Zn", "quadrupole_coupling_size_MHz": 0.359, "highest_NQR_line_MHz": 0.108}, "Al": {"Vzz_1e21_V_per_m2": -0.01}}}, "structure": {"cell": {"a": 4.368, "c": 6.197}, "sites": [["Hf", "1a", 0, 0, 0], ["Hf", "1c", 0.5, 0.5, 0.5], ["Ni", "2g", 0, 0.5, 0.2495], ["Ir", "2g", 0, 0.5, 0.7438], ["Zn", "1b", 0.5, 0.5, 0], ["Al", "1d", 0, 0, 0.5]], "relaxed_in": "r²SCAN", "starting_structure": "a calculated one from the Open Quantum Materials Database"}, "ground_state": {"method": "r²SCAN", "program": "our DFT code", "energy_above_hull_meV_per_atom": 58, "magnetic_order": "none"}, "notes_on_the_results": {"notes": ["At Ir, a coarser mesh of k-points changes the gradient by 18%.", "By Löwdin's projections in our DFT code, Ir's d orbitals hold 8.13 electrons, and dxy + dx²−y² − (dxz + dyz)/2 − dz² is +0.04, with z along the axis of Vzz. These counts move charge from anions to cations, so they compare only between sites with like neighbours, and to about 0.03 electron. A positive imbalance makes Vzz more positive, but uneven p orbitals, which aren't counted, often outweigh it.", "The gradient at Ir is less sure than the known error says.", "The gradient at Ni is less sure than the known error says. In our repeats of gradients over 0.3 × 10²¹ V/m² that passed our other checks, our DFT code's and VASP's sizes differed by over a quarter at 17 of 48 sites of Ni, against 4% of the sites of most other elements.", "At Hf1, Hf2, Ni, Zn and Al, a coarser mesh of k-points may change the gradient by up to a quarter, or by 0.04 × 10²¹ V/m² where it is small.", "At Al the asymmetry comes out as 0.00, and 27Al's coupling and highest NQR line as 0.047 and 0.014 MHz. Only Vzz is given as a value, and it shows only that the gradient is near zero, since in a metal so small a one may be mostly the k-mesh's noise.", "Where the asymmetry is near 1, Vzz's sign and axis say little."]}, "run_times": {"this_property": ["Our DFT code, r²SCAN single point with electric field gradients (8 atoms, 3,380 k-points): 73 s on 4 vCPUs (Intel Xeon).", "Our DFT code, r²SCAN single point with electric field gradients on a coarser k-mesh as a check (8 atoms, 1,694 k-points): 56 s on 4 vCPUs (Intel Xeon).", "Our DFT code, r²SCAN single point (8 atoms, 720 k-points): 53 s on 4 vCPUs (AMD EPYC).", "Together these used 12 vCPU-minutes."]}}